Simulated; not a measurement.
{"formula": "AgMgGaSe3", "space_group": "Cm", "property": "electronic permittivity and Born charges", "method": {"name": "HSE06 perturbation theory, with the ions held, on the structure from r²SCAN+rVV10", "program": "dft", "known_error": "In our tests of HSE06 on 19 crystals without moments, the electronic permittivity was typically 2% from the measured one, and at worst 35% too low."}, "notes": ["Those differ slightly, which adds to the error of any difference between the runs, and can by itself fail a check.", "The indices and the reflectance, at normal incidence, hold well below the gap and above the vibrations, and the polarisability is by Clausius and Mossotti's relation. A single permittivity is a mean over directions, and the single index and the reflectance follow from the mean electronic permittivity. The principal indices are listed lowest first, and the birefringence is their spread.", "Tensors have x along a and y in the plane of a and b, and a Born tensor is that of the atom at its site's listed position, with a row for each direction of the field. An element's sites are numbered in the structure's order.", "The structure's stability wasn't tested in HSE06.", "The remaining notes are on the crystal's structure and ground state.", "r²SCAN+rVV10 puts Cu's and Ag's filled d levels too high, so such a compound's gap is typically 0.6 to 1.1 eV too narrow, and can close."], "caution": "Some of these results are doubtful; see the notes after them.", "structure": {"cell": {"a": 13.7, "b": 4.051, "c": 6.013, "beta": 115.65}, "sites": [["Ag", "2a", 0, 0, 0], ["Mg", "2a", 0.3271, 0, 0.3167], ["Ga", "2a", 0.6588, 0, 0.6695], ["Se", "2a", 0.1665, 0, 0.4377], ["Se", "2a", 0.4977, 0, 0.7179], ["Se", "2a", 0.8182, 0, 0.0538]], "relaxed_in": "r²SCAN+rVV10", "starting_structure": "a calculated one, made by putting other elements into a structure from the Materials Project or the Crystallography Open Database and relaxing it with the learned potential PET-OMat"}, "values": {"electronic_permittivity": 5.86, "refractive_index": 2.42, "principal_refractive_indices": [2.404, 2.427, 2.433], "birefringence": 0.03, "reflectance_below_the_gap": 0.173, "electronic_polarisability_Å3_per_formula_unit": 22.2, "electronic_permittivity_tensor": [[5.85, 0, -0.06], [0, 5.92, 0], [-0.06, 0, 5.82]], "born_charges_e": [{"site": "Ag", "mean": 1.11, "tensor": [[1.09, 0, -0.1], [0, 1.1, 0], [-0.03, 0, 1.13]]}, {"site": "Mg", "mean": 1.98, "tensor": [[2.0, 0, 0.21], [0, 1.76, 0], [-0.27, 0, 2.18]]}, {"site": "Ga", "mean": 2.63, "tensor": [[2.53, 0, 0.29], [0, 3.07, 0], [-0.02, 0, 2.3]]}, {"site": "Se1", "mean": -2.01, "tensor": [[-1.78, 0, 0.22], [0, -2.73, 0], [0.47, 0, -1.53]]}, {"site": "Se2", "mean": -1.81, "tensor": [[-2.23, 0, -0.28], [0, -1.46, 0], [-0.08, 0, -1.76]]}, {"site": "Se3", "mean": -1.89, "tensor": [[-1.62, 0, -0.35], [0, -1.74, 0], [-0.07, 0, -2.32]]}]}, "ground_state": {"method": "r²SCAN+rVV10", "program": "dft", "energy_above_hull_meV_per_atom": 37, "magnetic_order": "none"}, "notes_on_the_results": {"notes": ["Where the gap without exact exchange is narrow or closed, as it is here, HSE06's electronic permittivity can be far off."]}, "run_times": {"this_property": ["HSE06 single point (6 atoms, 48 k-points): 16 s on 16 vCPUs (AMD EPYC).", "HSE06 DFPT permittivity and Born charges with their ground state (6 atoms, 48 k-points): 11 min on 16 vCPUs (AMD EPYC).", "HSE06 DFPT permittivity and Born charges with their ground state (6 atoms, 243 k-points, 1,008-point k-mesh for the field's response in a reduced basis, 1,792-point k-mesh for the sum of the electric susceptibility, 12-point k-mesh for the exact exchange in that response): 14 min on 32 vCPUs (AMD EPYC).", "r²SCAN DFPT permittivity and Born charges with their ground state (6 atoms, 48 k-points): 1.9 min on 4 vCPUs (AMD EPYC).", "r²SCAN DFPT permittivity and Born charges with their ground state (6 atoms, 144 k-points, further k-points of its own for the field's response): 74 s on 4 vCPUs (AMD EPYC).", "Together these used 11 vCPU-hours."]}}